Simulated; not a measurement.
{"formula": "Ag2SiSe3", "space_group": "Cc", "property": "Seebeck coefficient against doping and temperature", "of": {"carriers": "electrons"}, "method": {"name": "Boltzmann equation at a constant relaxation time, on r²SCAN's bands with spin–orbit coupling and without rVV10", "program": "The DFT code and BoltzTraP2 26.3.1", "known_error": "In our only tests with gaps over 1 eV in r²SCAN, on three oxides and TiCoSb, whose gaps reach 2.2 eV, it fell short of all 14 measured coefficients, typically by a third."}, "notes": ["BoltzTraP2 interpolated the bands from 240 k-points that symmetry leaves distinct, and misses further points near the edges by about 1 meV.", "Each mass is that of one parabolic band with as many electrons and the same conductivity or Seebeck coefficient.", "The values without an axis are for grains of all orientations side by side. In so low a symmetry the axes are the conductivity's principal ones, which are found anew at each doping and temperature.", "While one sign of carrier conducts, the coefficient depends on how the relaxation time changes with energy, and not on its length. The second set of values has scattering in proportion to the density of states, which in doped crystals missed measurements by more, nearly always falling short, and sometimes had the wrong sign.", "Doping only moves the Fermi level in the static crystal's bands, which is crude at 10²¹ per cm³. Phonon drag and polarons are left out, and whether the crystal can be so doped or so heated isn't calculated.", "The remaining notes are on the crystal's structure and ground state.", "r²SCAN+rVV10 puts Cu's and Ag's filled d levels too high, so such a compound's gap is typically 0.6 to 1.1 eV too narrow, and can close."], "caution": "Some of these results are doubtful; see the notes after them.", "structure": {"cell": {"a": 6.525, "b": 12.855, "c": 6.593, "beta": 91.05}, "sites": [["Ag", "4a", 0.1171, 0.1327, 0.1661], ["Ag", "4a", 0, 0.2659, 0.5], ["Si", "4a", 0.5052, 0.0734, 0.5328], ["Se", "4a", 0.1658, 0.439, 0.3517], ["Se", "4a", 0.1146, 0.2755, 0.8966], ["Se", "4a", 0.1638, 0.0666, 0.5377]], "relaxed_in": "r²SCAN+rVV10", "starting_structure": "a calculated one from the Open Quantum Materials Database"}, "values": {"net_doping_per_cm3": [1e+18, 1e+19, 1e+20, 1e+21], "seebeck_coefficient_microvolt_per_K": {"300 K": [-304, -129, -34, null], "600 K": [-395, -206, -68, null], "900 K": [-451, -258, -104, null]}, "seebeck_coefficient_with_scattering_by_density_of_states_microvolt_per_K": {"300 K": [-254, -90, -13, null], "600 K": [-341, -156, -28, null], "900 K": [-392, -201, -46, null]}, "seebeck_coefficient_by_axis_microvolt_per_K": {"best conducting": {"300 K": [-304, -129, -35, null], "600 K": [-395, -206, -70, null], "900 K": [-452, -260, -108, null]}, "second": {"300 K": [-305, -130, -35, null], "600 K": [-396, -207, -68, null], "900 K": [-451, -258, -99, null]}, "third": {"300 K": [-303, -128, -33, null], "600 K": [-394, -204, -65, null], "900 K": [-450, -257, -102, null]}}, "conductivity_over_relaxation_time_1e18_per_ohm_m_s": {"300 K": [0.12, 1.2, 9.5, null], "600 K": [0.11, 1.1, 9.3, null], "900 K": [0.11, 1.0, 8.7, null]}, "conductivity_over_relaxation_time_by_axis_1e18_per_ohm_m_s": {"best conducting": {"300 K": [0.15, 1.5, 12, null], "600 K": [0.14, 1.4, 12, null], "900 K": [0.13, 1.3, 11, null]}, "second": {"300 K": [0.12, 1.2, 9.8, null], "600 K": [0.11, 1.1, 9.5, null], "900 K": [0.11, 1.0, 8.8, null]}, "third": {"300 K": [0.092, 0.89, 7.0, null], "600 K": [0.086, 0.84, 6.8, null], "900 K": [0.079, 0.77, 6.3, null]}}, "undoped_seebeck_coefficient_microvolt_per_K": {"900 K": -701}, "undoped_seebeck_coefficient_with_scattering_by_density_of_states_microvolt_per_K": {"900 K": -793}, "undoped_seebeck_coefficient_by_axis_microvolt_per_K": {"best conducting": {"900 K": -786}, "second": {"900 K": -763}, "third": {"900 K": -508}}, "undoped_conductivity_over_relaxation_time_1e18_per_ohm_m_s": {"900 K": 0.001}, "undoped_conductivity_over_relaxation_time_by_axis_1e18_per_ohm_m_s": {"best conducting": {"900 K": 0.0013}, "second": {"900 K": 0.001}, "third": {"900 K": 0.00088}}, "undoped_carriers_of_each_sign_per_cm3": {"900 K": 9100000000000000.0}, "fermi_level_above_the_conduction_band_bottom_eV": {"300 K": [-0.02, 0.06, 0.3, null], "600 K": [-0.11, 0.03, 0.29, null], "900 K": [-0.21, -0.02, 0.27, null]}, "conductivity_mass_in_electron_masses": {"300 K": [0.23, 0.24, 0.3, null], "600 K": [0.25, 0.25, 0.3, null], "900 K": [0.27, 0.27, 0.32, null]}, "seebeck_mass_in_electron_masses": {"300 K": [0.23, 0.23, 0.25, null], "600 K": [0.23, 0.23, 0.25, null], "900 K": [0.24, 0.24, 0.27, null]}, "highest_power_factor_over_relaxation_time_1e10_W_per_m_K2_s": {"300 K": 2.0, "600 K": 5.3, "900 K": 11}, "doping_at_that_power_factor_per_cm3": {"300 K": 9e+18, "600 K": 3e+19, "900 K": 3e+20}, "seebeck_coefficient_at_that_power_factor_microvolt_per_K": {"300 K": -136, "600 K": -135, "900 K": -72}, "with_a_coefficient_of_at_least_100_microvolt_per_K": {"highest_power_factor_over_relaxation_time_1e10_W_per_m_K2_s": {"900 K": 9.5}, "doping_at_that_power_factor_per_cm3": {"900 K": 6e+19}, "seebeck_coefficient_at_that_power_factor_microvolt_per_K": {"900 K": -134}}, "gap_of_these_bands_eV": 1.48}, "ground_state": {"method": "r²SCAN+rVV10", "program": "dft", "energy_above_hull_meV_per_atom": 10, "magnetic_order": "none"}, "notes_on_the_results": {"notes": ["The bands have a gap of 1.48 eV, against a gap of 1.49 eV without spin–orbit coupling.", "Within 0.3 eV of their bottom, the conduction bands have minima at Γ (one valley).", "The undoped values hang on the gap, and the coefficient above all on the assumption that electrons and holes have the same relaxation time. At 900 K they hold only for a perfect crystal, since a real one's defects can outnumber so few carriers. At 900 K the coefficient can be tens of μV/K off, since the sums count no state over 18 kT from the Fermi level. At 300 and 600 K the gap is too wide for the sums to give them.", "A null Seebeck coefficient at one doping is where the Fermi level would lie over 0.5 eV beyond the gap, which wasn't calculated.", "The highest power factor is sought among the dopings of 10¹⁷ to 10²¹ per cm³ that give the coefficient the carriers' own sign, and leave the Fermi level within 0.5 eV of the gap. At 900 K it is still rising at one of those limits. At 900 K its coefficient is under 100 μV/K in size, so the carriers' own conduction of heat would leave a poor thermoelectric.", "The remaining notes are on the crystal's structure and ground state.", "The crystal's relaxation moved far from the starting structure."]}, "run_times": {"this_property": ["r²SCAN single point, 2 runs (12 atoms): 12 s (36 k-points) and 37 s (144 k-points) on 4 vCPUs (AMD EPYC).", "r²SCAN single point with band energies (12 atoms, 36 k-points, bands at 92 k-points): 15 s on 16 vCPUs (AMD EPYC).", "r²SCAN single point with band energies (12 atoms, 36 k-points, bands at 30 k-points): 27 s on 4 vCPUs (AMD EPYC).", "r²SCAN+SOC single point with band energies, 4 runs (12 atoms, 36 k-points): from 28 s (bands at 5 k-points) to 1.9 min (bands at 175 k-points) on 16 vCPUs (Intel Xeon), summing to 4.0 min.", "BoltzTraP2, band interpolation and Boltzmann transport (12 atoms, 18 bands, 240 irreducible k-points): 19 s on 4 vCPUs (AMD EPYC).", "BoltzTraP2, band interpolation and search for valleys (12 atoms, 18 bands, 240 irreducible k-points): 11 s on 4 vCPUs (AMD EPYC).", "Together these used 74 vCPU-minutes."]}}